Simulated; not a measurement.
{"step": "cyclo[CCH2CHCHCHCHCHCH]* → CH2CCHCHCHCHCHCH*", "face": "θ-CuAl₂(001)", "about": "Part of a network of reactions for the thermal atomic layer deposition of CuAl2 on itself. The slab was cut from the crystal at rev-vdW-DF2's lattice (a = 6.044, c = 4.870 Å), and is 7.1 Å thick, with its lowest 55% of atoms held and Al outermost. In rev-vdW-DF2 it had the lowest surface energy of 29 endings of 9 low-index faces that aren't polar, each in its smallest cell, at chemical potentials midway between those of the film's equilibria with its two neighbouring solids. In rev-vdW-DF2's tests of this slab with Cl, CO and an adatom, a finer k-mesh than the energies' moved an energy of adsorption by up to 0.07 eV (5.8%), a wider cell (where the site was the same) by 0.02 eV (1.8%), and more held layers by 0.10 eV (8.0%), where the percentages are of those energies' mean size. The film is taken to be this form of the crystal, though it may grow in another, or be amorphous.", "method": "Plane-wave PAW DFT in our DFT code. rev-vdW-DF2 made the structures and vibrations, from starts that learned potentials proposed, and r²SCAN+rVV10, optB88-vdW and RPBE are single points on those structures. optB88-vdW is close kin to rev-vdW-DF2, so their agreement shows little, and RPBE has no dispersion, so it binds large fragments too weakly. A star marks what is adsorbed. Each fragment is alone in its cell on a clean face, where a film that grows is crowded and rough. Energies are electronic, with no zero-point energy unless they say so. The slab is Al64Cu24, with its lowest 48 atoms held, in a cell of 1.46 nm² by 25 Å, with a dipole correction. Its k-mesh is 3×3 for structures and 3×3 for energies, which are extrapolated from a Gaussian smearing of 0.2 eV. Each energy had a search for lower electronic states. rev-vdW-DF2's also tested for a magnet, and the other methods have spin only where it found one. Wavenumbers are with the slab held still, so by the reduced mass the stretch of a bond to one of its atoms is too low, by up to about half where that atom is much the lighter. Reactants and products are each at their lowest found, and apart, from runs that aren't among those timed here. Atoms count as bonded within 1.22 times the sum of their covalent radii plus 0.1 Å, and hollows of different stacking aren't told apart.", "search": "The learned potential PET-MAD began 18 scans and 40 guesses with the bonds half made, and refined the lowest, which it also tried at 24 other places. Another learned potential climbed from 32 copies of the lowest tops. DFT tried 3 of the lowest paths, and a lower one may exist. Moves between sites and conformers are taken to be faster than the step. One calculator jumped between all these structures, which is the likely cause of any warning on its trajectory's energy.", "known_errors": ["Against 15 barriers of small molecules on Ru, Rh, Ir and NiAl, derived from measurements (three are those of functionals that match molecular beams, one of them RPBE), the mean absolute error was 0.41 eV (46% of the mean size) in rev-vdW-DF2, 0.50 (55%) in r²SCAN+rVV10, 0.35 (39%) in optB88-vdW and 0.16 (18%) in RPBE. On average rev-vdW-DF2 put the 7 from the gas 0.56 eV (77%) too low, the 5 splittings on the surface 0.29 eV (31%) too low and the 3 recombinations 0.28 eV (22%) too high. In rev-vdW-DF2, 29 differences between them of over 0.2 eV (0.87 on average) were 58% off, and 86% had the right sign. So rev-vdW-DF2 missed our pass mark (0.2 eV and 25%, with differences under 50% off and 85% right in sign). RPBE met it. Trends between faces are barely tested. No measured case had a halogen, a precursor or a large ligand, or was on Mo or a silicide.", "A random 162 steps were searched again on PET-MAD alone, about three times as hard and from another seed. In rev-vdW-DF2 its top was over 0.1 eV lower (about 14% of a typical barrier) in 24, and that much higher in 11. Only 10 of the lower ones were converged saddles that lead to the products, and those were at most 0.5 eV lower.", "As a test of the program alone, VASP made r²SCAN+rVV10 single points on the same structures for 1099 steps of smaller fragments without spin. Its barriers differed from our DFT code's by a mean 0.004 eV (0.6% of their mean size), and by at most 0.03."], "outcome": "The top is a saddle that was converged on DFT's forces, with a negative curvature along its mode. DFT relaxations from its two sides gave the structures before and after it. Those could stop at 0.05 eV/Å, so either may be a shelf and no true minimum.", "top_above_the_reactants_eV": {"rev-vdW-DF2": 1.23, "r²SCAN+rVV10": 0.99, "optB88-vdW": 1.24, "RPBE": 1.23, "range": "0.25 eV, 21% of their mean size (0.25 eV without RPBE)"}, "reaction_energy_eV": {"rev-vdW-DF2": -0.73, "r²SCAN+rVV10": -0.93, "optB88-vdW": -0.76, "RPBE": -0.64, "range": "0.29 eV, 38% of their mean size (0.20 eV without RPBE)", "signs": "agree"}, "rates": {"about": "By transition-state theory, at kT/h over the highest in free energy of the top and the two sides, with no tunnelling, diffusion or count of equivalent paths. Where two fragments meet, a constant is per site, and is to be multiplied by both coverages. The adsorbate's atoms vibrate harmonically on a rigid slab, with imaginary modes and those under 50 cm⁻¹ raised to that, which understates the entropy of what is loosely bound.", "°C": [200, 300, 400], "forward": {"rev-vdW-DF2_zero_point_change_to_the_top_eV": -0.07, "rev-vdW-DF2_prefactor_over_the_top_at_300_°C_per_s": "7.4e+12", "log10_rate_constant_per_s": {"rev-vdW-DF2": [0.5, 2.7, 4.3], "r²SCAN+rVV10": [3.0, 4.8, 6.1], "optB88-vdW": [0.3, 2.6, 4.2], "RPBE": [0.4, 2.7, 4.3], "range": [2.7, 2.2, 1.9], "range_without_RPBE": [2.7, 2.2, 1.9]}}, "backward": {"rev-vdW-DF2_zero_point_change_to_the_top_eV": 0.05, "rev-vdW-DF2_prefactor_over_the_top_at_300_°C_per_s": "2.6e+13", "log10_rate_constant_per_s": {"rev-vdW-DF2": [-8.0, -4.3, -1.6], "r²SCAN+rVV10": [-7.6, -3.9, -1.3], "optB88-vdW": [-8.5, -4.6, -1.9], "RPBE": [-7.1, -3.5, -1.0], "range": [1.4, 1.1, 0.9], "range_without_RPBE": [0.9, 0.7, 0.6]}}}, "in_rev-vdW-DF2": {"apart": {"cyclo[CCH2CHCHCHCHCHCH]*": "C to 2 Al; C to 1 Al (×2)", "CH2CCHCHCHCHCHCH*": "C to 2 Al; C to 1 Al (×5)"}, "along_the_path": {"before": {"eV_against_the_top_on_the_structures_mesh": -0.47, "parting_C12–C14_Å": 1.55, "bonded": "C to 1 Al (×5)"}, "top": {"eV_against_the_top_on_the_structures_mesh": 0.0, "parting_C12–C14_Å": 2.05, "bonded": "C to 2 Al (×2); C to 1 Al (×4)"}, "after": {"eV_against_the_top_on_the_structures_mesh": -0.67, "parting_C12–C14_Å": 2.97, "bonded": "C to 2 Al (×2); C to 1 Al (×2)"}}, "at_the_top": {"bonds_to_the_slab_Å": {"C1–Al(s)": [2.01, 2.22], "C2–Al(s)": [2.2], "C4–Al(s)": [2.47], "C10–Al(s)": [2.15], "C12–Al(s)": [2.05, 2.18], "C14–Al(s)": [2.28]}, "own_bonds_Å": {"C1–C2": 1.46, "C2–C4": 1.41, "C4–C6": 1.44, "C6–C8": 1.39, "C8–C10": 1.45, "C10–C12": 1.52, "C1–C14": 1.46}, "bader_charge_e": -3.02, "bader_charges_e": {"C1": -0.97, "C2": -0.36, "C4": -0.15, "C6": -0.07, "C8": -0.05, "C10": -0.45, "C12": -1.02, "C14": -0.12}, "work_function_eV": {"clean": 4.06, "with_it": 3.75}, "largest_move_of_a_slab_atom_Å": 0.67, "wavenumbers_cm-1": "390i 89 120 152 196 240 266 279 320 337 356 444 478 508 557 663 701 718 764 791 806 834 867 890 919 934 986 1061 1088 1110 1118 1204 1274 1312 1361 1384 1398 1443 1447 1490 2934 2946 2950 2984 3004 3021 3040 3068", "structure_Å": "C1 0.00 0.00 1.60; C2 1.36 -0.25 2.05; H3 2.01 0.63 2.08; C4 1.95 -1.39 2.66; H5 2.96 -1.18 3.02; C6 1.55 -2.73 2.99; H7 2.35 -3.22 3.55; C8 0.48 -3.60 2.79; H9 0.69 -4.57 3.27; C10 -0.75 -3.70 2.04; H11 -1.35 -4.54 2.43; C12 -1.65 -2.59 1.54; H13 -2.54 -2.45 2.18; C14 -1.05 -0.77 2.27; H15 -2.05 -0.32 2.23; H16 -0.80 -1.20 3.24; Al(s) -0.82 -1.40 0.09; Al(s) -0.37 1.49 0.30; Al(s) 2.30 -1.08 0.24; Al(s) -0.01 -4.67 0.26; Al(s) -2.81 -3.42 -0.10"}}, "run_times": ["a search for a fragment's poses with the learned potential PET-MAD (104 atoms): 939 s on 16 vCPUs (Intel Xeon).", "a search for a step's saddles with the learned potential PET-MAD (104 atoms): 869 s on 16 vCPUs (Intel Xeon).", "rev-vdW-DF2 search for a saddle and its ends in our DFT code, with the learned potential PET-MAD choosing the steps (104 atoms): 1,636 s on 16 vCPUs (Intel Xeon).", "rev-vdW-DF2 relaxation of a slab in our DFT code (88 atoms): 45 s on 16 vCPUs (AMD EPYC).", "rev-vdW-DF2 single point on a slab in our DFT code, with a search for lower electronic states, 3 runs (88 to 104 atoms): 29 to 252 s each on 16 vCPUs (AMD EPYC).", "r²SCAN+rVV10 single point on a slab in our DFT code, with a search for lower electronic states, 2 runs (88 to 104 atoms): 112 to 583 s each on 16 vCPUs (AMD EPYC, Intel Xeon).", "optB88-vdW single point on a slab in our DFT code, with a search for lower electronic states, 2 runs (88 to 104 atoms): 32 to 49 s each on 16 vCPUs (AMD EPYC).", "RPBE single point on a slab in our DFT code, with a search for lower electronic states, 2 runs (88 to 104 atoms): 34 to 35 s each on 16 vCPUs (AMD EPYC).", "searches for saddles and their ends with a learned potential, and not DFT (104 atoms): 16 s on one shared H100.", "rev-vdW-DF2 force constants of an adsorbate by finite differences in our DFT code, 3 runs (104 atoms): 752 to 1,885 s each on 16 vCPUs (AMD EPYC, Intel Xeon)."]}